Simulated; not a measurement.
{"material": "F-43m BN(100) on Pnma CsPbBr₃(010)", "family": "junctions of semiconductors and insulators", "design": {"substrate": "CsPbBr3", "film": "BN F-43m", "fit": 1}, "method": "One abrupt interface between two stoichiometric slabs in vacuum, at 0 K, with the film strained to the substrate. Indices are on the axes of each space group's standard setting. Each crystal was relaxed beforehand in r²SCAN+rVV10 in VASP. The learned potential PET-MAD ranked its faces and endings, and with D3 chose the arrangement, and but for magnetic metals and some other magnets set the film's thinning and inner displacements and each slab's far face, which DFT holds as they are. r²SCAN+rVV10 in our DFT code (PAW, 480 eV, dipole correction) relaxed up to 6 Å on each side of the interface, and the same atoms of each slab alone, for up to three pairs of endings. The values are those of the pair with the highest work of separation less the cost of its two cuts, which is the potential's less what the bare slabs gain in DFT. Band edges are those of the unstrained bulk crystals in HSE06, plus any spin–orbit shift, lined up by the atoms' potentials in each slab's middle, and followed to the interface along any field there. The spin–orbit shifts of CsPbBr₃ are HSE06's own, on that build. They're how far the whole zone's edges move, against the mean potential, when the coupling is turned on.", "check_against_measurements": {"summary": "The valence offsets were compared with published measurements on 103 pairs, whatever face was measured, and the conduction offsets on 40, many of them derived from measured gaps. They were 0.91 and 0.93 eV off (root mean square). Half of the valence offsets were within 0.38 eV, but 19 missed by over 1 eV, and the worst by 3.9 eV. Sorted afterwards, those with a face that is said to be made neutral by a partly filled plane, or with a warning of a field, did no better than predicting no change, and those with a gap of over 6 eV were about 1.2 eV off. The work and the dipole are unchecked. About a fifth of the library was added after this comparison: most of its magnets, ordered alloys and semimetals, every crystal of over 24 atoms, and those with Pr, Nd or a noble gas.", "properties": {"valence offset": {"bar": "missed, with a mean error in a change of 0.92 eV, against a bar of 0.35 and 1.76 for predicting no change", "least_change_taken_as_resolved": "0.95 eV"}, "conduction offset": {"bar": "missed, with a mean error in a change of 0.70 eV, against a bar of 0.35 and 1.42 for predicting no change", "least_change_taken_as_resolved": "0.95 eV"}}}, "known_limit": "Our DFT code often warns that a k-mesh, which is shifted off Γ, lacks the crystal's symmetry. For 107 bulk crystals with that warning, the HSE06 gaps were within 0.1 eV of VASP's. Its effect on the slabs is untested.", "warnings": ["Nothing tests how far the two crystals would react in time, or whether this interface could be grown. Other faces, endings or oxygen contents can give very different values."], "caution": "Some of these results are doubtful; see the notes after them.", "substrate": {"formula": "CsPbBr3", "space_group": "Pnma", "lattice_lengths_A": [8.429, 11.757, 7.938], "face": "(010)", "cells_in_the_ending": 1, "outer_planes_before_relaxing": "Br₂, Pb₂ at 0.4 Å, Br₂ at 0.8 Å", "on_the_relaxed_bare_face": "each element's outermost atom lies at a depth of 0.0 Å for Br, 0.2 Å for Pb and 3.1 Å for Cs", "hse06_gap_eV": 1.47, "r2scan_rvv10_gap_without_spin_orbit_coupling_eV": 2.33, "spin_orbit_coupling_included": true, "bare_ionisation_energy_eV": 5.86, "bare_electron_affinity_eV": 4.39}, "film": {"formula": "BN", "space_group": "F-43m", "lattice_lengths_A": [3.611, 3.611, 3.611], "face": "(100)", "cells_in_the_ending": 2, "outer_planes_before_relaxing": "B, N₂ at 0.9 Å, B₂ at 1.8 Å, N₂ at 2.7 Å", "on_the_relaxed_bare_face": "each element's outermost atom lies at a depth of 0.0 Å for B and 0.4 Å for N", "note": "The lattice lengths are the unstrained crystal's, and the bare levels the strained film's.", "hse06_gap_eV": 5.79, "r2scan_rvv10_gap_without_spin_orbit_coupling_eV": 4.96, "spin_orbit_coupling_included": false, "bare_ionisation_energy_eV": 6.48, "bare_electron_affinity_eV": 0.69}, "fit": "10 cells of BN(100) on 1 of CsPbBr₃(010), with [02-1] along [001], in 66.9 Å² and 200 atoms; the film is strained by +4.4% and −1.7% in the plane and −0.5% along its normal", "values": {"valence_offset_eV": -0.65, "conduction_offset_eV": 3.67, "work_of_separation_J_per_m2": 0.55, "shortest_distance_across_A": 2.13, "interface_dipole_eV": -0.03, "alignment": "straddling (type I), with the lower conduction edge in CsPbBr₃ and the higher valence edge in CsPbBr₃"}, "standard_errors": {"valence_offset_eV": 0.09, "conduction_offset_eV": 0.09, "interface_dipole_eV": 0.09}, "definitions": {"valence_offset_eV": "The film's valence edge less the substrate's.", "conduction_offset_eV": "The film's conduction edge less the substrate's.", "work_of_separation_J_per_m2": "The energy to part the interface into two relaxed slabs, with the film still strained.", "shortest_distance_across_A": "The shortest distance between an atom of the substrate and one of the film.", "interface_dipole_eV": "How far joining raises the film's levels against the substrate's, from where a common vacuum level puts them.", "standard_errors": "Rough allowances for tied endings, a field in a slab, charge in r²SCAN's bands or a semimetal's gap on the k-mesh. They aren't statistical, and leave out the method's own error."}, "search": ["the learned potential PET-MAD, with D3's dispersion, relaxed 32 placings of 4 pairs of endings, and has a work of separation of 0.61 J/m² for this one", "CsPbBr₃ ends, before relaxing and in one cell of its face, in Br₂, Pb₂ at 0.4 Å, Br₂ at 0.8 Å", "BN(100) is made neutral by a partly filled outer plane, and ends, before relaxing and in 2 cells of its face, in B, N₂ at 0.9 Å, B₂ at 1.8 Å, N₂ at 2.7 Å"], "other_endings": null, "bonding": "shortest distance across 2.13 Å (B–Br, the film's atom first); contacts within 1.17 times their covalent radii and 0.7 Å of both atoms' shortest: B–Br 3.0 per nm² at 2.13–2.15 Å, N–Pb 3.0 per nm² at 2.46–2.50 Å", "structure": {"cell_A": [[7.938, 0.0, 0.0], [0.0, 8.429, 0.0], [0.0, 0.0, 50.4]], "symbols": "Cs Cs Br Br Br Br Pb Pb Br Br Cs Cs Br Br Br Br Pb Pb Br Br Cs Cs Br Br Br Br Pb Pb Br Br Cs Cs Br Br Br Br Pb Pb Br Br B N N B B N N B B N N B B N N B B N N B B N N B B N N B B N N B B N N B B N N B B N N B B N N B B N N B B N N B B N N B B N N B B N N B B N N B B N N B B N N B B N N B B N N B B N N B B N N B B N N B B N N B B N N B B N N B B N N B B N N B B N N B B N N B B N N B B N N B B N N B B N N B B N N B B N N B B N N B B N N B", "substrate_atoms": 40, "positions_from_the_learned_potential_A": [[4.01, 7.87, 7.25], [7.91, 3.66, 7.25], [3.62, 4.26, 6.96], [0.33, 0.03, 6.96], [5.49, 1.66, 9.57], [6.42, 5.88, 9.57], [3.96, 4.21, 9.89], [0.01, 8.42, 9.88], [2.47, 6.78, 10.36], [1.5, 2.57, 10.36], [3.79, 0.58, 12.92], [0.18, 4.8, 12.92], [4.48, 4.18, 12.92], [7.43, 8.4, 12.92], [1.51, 2.56, 15.45], [2.46, 6.78, 15.45], [0.0, 0.0, 15.86], [3.97, 4.21, 15.86], [6.43, 5.87, 16.27], [5.48, 1.65, 16.27], [4.15, 7.85, 18.8], [7.76, 3.63, 18.8], [3.46, 4.25, 18.8], [0.51, 0.03, 18.8], [5.48, 1.65, 21.33], [6.43, 5.87, 21.33], [3.97, 4.21, 21.74], [0.0, 0.0, 21.74], [2.46, 6.78, 22.14], [1.51, 2.56, 22.14], [3.77, 0.54, 24.62], [0.16, 4.84, 24.48], [4.45, 4.36, 24.78], [7.48, 8.37, 24.67], [1.54, 2.63, 27.0], [2.59, 6.99, 27.69], [0.01, 0.06, 28.43], [3.8, 4.21, 27.56], [6.86, 5.41, 27.86], [5.43, 1.63, 27.82], [1.57, 5.11, 43.44], [0.37, 1.28, 43.09], [1.19, 3.89, 43.09], [1.58, 0.9, 42.17], [2.37, 3.43, 42.18], [1.96, 2.17, 41.28], [7.55, 3.0, 41.28], [1.58, 5.11, 40.37], [0.78, 2.59, 40.37], [0.38, 1.32, 39.49], [1.18, 3.85, 39.49], [1.57, 0.9, 38.59], [2.37, 3.43, 38.59], [1.97, 2.16, 37.7], [7.53, 3.01, 37.7], [1.57, 5.11, 36.8], [0.78, 2.58, 36.8], [0.38, 1.32, 35.9], [1.18, 3.85, 35.9], [7.93, 4.27, 35.0], [2.37, 3.43, 35.0], [1.97, 2.16, 34.1], [7.53, 3.01, 34.1], [1.57, 5.12, 33.21], [0.78, 2.58, 33.2], [0.38, 1.3, 32.28], [1.18, 3.87, 32.32], [7.93, 4.32, 31.39], [2.37, 3.43, 31.44], [1.98, 2.18, 30.53], [7.52, 3.01, 30.5], [0.79, 2.63, 30.14], [3.16, 1.74, 43.44], [1.96, 6.34, 43.09], [2.78, 0.52, 43.09], [3.16, 5.96, 42.17], [3.96, 0.06, 42.18], [3.54, 7.23, 41.28], [1.2, 8.06, 41.28], [3.16, 1.74, 40.37], [2.37, 7.64, 40.37], [1.97, 6.38, 39.49], [2.77, 0.48, 39.49], [3.16, 5.96, 38.59], [3.96, 0.06, 38.59], [3.56, 7.22, 37.7], [1.18, 8.06, 37.7], [3.16, 1.74, 36.8], [2.37, 7.64, 36.8], [1.97, 6.38, 35.9], [2.77, 0.48, 35.9], [1.57, 0.9, 35.0], [3.96, 0.06, 35.0], [3.56, 7.22, 34.1], [1.18, 8.06, 34.1], [3.16, 1.74, 33.21], [2.36, 7.64, 33.21], [1.96, 6.38, 32.32], [2.76, 0.48, 32.33], [1.6, 0.89, 31.39], [3.97, 0.06, 31.44], [3.57, 7.23, 30.61], [1.24, 8.05, 30.44], [2.46, 7.57, 29.95], [6.34, 3.43, 43.44], [5.13, 8.03, 43.09], [5.96, 2.2, 43.09], [6.34, 7.64, 42.17], [7.13, 1.74, 42.18], [6.72, 0.48, 41.28], [4.37, 1.31, 41.28], [6.34, 3.43, 40.37], [5.54, 0.9, 40.37], [5.15, 8.06, 39.49], [5.94, 2.16, 39.49], [6.34, 7.64, 38.59], [7.13, 1.74, 38.59], [6.73, 0.48, 37.7], [4.35, 1.32, 37.7], [6.34, 3.43, 36.8], [5.54, 0.9, 36.8], [5.15, 8.06, 35.9], [5.94, 2.16, 35.9], [4.75, 2.58, 35.0], [7.13, 1.74, 35.0], [6.73, 0.48, 34.1], [4.35, 1.32, 34.1], [6.35, 3.43, 33.2], [5.55, 0.89, 33.21], [5.16, 8.05, 32.33], [5.95, 2.16, 32.32], [4.74, 2.54, 31.43], [7.11, 1.73, 31.38], [6.66, 0.48, 30.43], [4.34, 1.3, 30.61], [5.46, 0.99, 29.9], [7.92, 0.06, 43.44], [6.72, 4.65, 43.09], [7.54, 7.26, 43.09], [7.93, 4.27, 42.17], [0.78, 6.8, 42.18], [0.37, 5.54, 41.28], [5.96, 6.37, 41.28], [7.93, 0.06, 40.37], [7.13, 5.96, 40.37], [6.73, 4.69, 39.49], [7.53, 7.22, 39.49], [7.93, 4.27, 38.59], [0.78, 6.8, 38.59], [0.38, 5.53, 37.7], [5.94, 6.38, 37.7], [7.93, 0.06, 36.8], [7.13, 5.96, 36.8], [6.73, 4.69, 35.9], [7.53, 7.22, 35.9], [6.34, 7.64, 35.0], [0.78, 6.8, 35.0], [0.38, 5.53, 34.1], [5.94, 6.38, 34.1], [7.92, 0.05, 33.19], [7.14, 5.96, 33.2], [6.74, 4.68, 32.33], [7.54, 7.24, 32.29], [6.32, 7.61, 31.37], [0.76, 6.75, 31.38], [0.35, 5.55, 30.53], [5.96, 6.36, 30.56], [7.07, 5.84, 29.91], [4.75, 6.8, 43.44], [3.54, 2.97, 43.09], [4.37, 5.57, 43.09], [4.75, 2.59, 42.17], [5.55, 5.12, 42.18], [5.13, 3.86, 41.28], [2.78, 4.69, 41.28], [4.75, 6.8, 40.37], [3.96, 4.27, 40.37], [3.56, 3.01, 39.49], [4.35, 5.53, 39.49], [4.75, 2.58, 38.59], [5.54, 5.11, 38.59], [5.15, 3.85, 37.7], [2.77, 4.69, 37.7], [4.75, 6.8, 36.8], [3.96, 4.27, 36.8], [3.56, 3.01, 35.9], [4.35, 5.53, 35.9], [3.16, 5.96, 35.0], [5.54, 5.11, 35.0], [5.15, 3.85, 34.1], [2.77, 4.69, 34.1], [4.76, 6.8, 33.21], [3.96, 4.27, 33.22], [3.55, 3.0, 32.34], [4.36, 5.54, 32.34], [3.18, 6.0, 31.44], [5.56, 5.15, 31.43], [5.14, 3.83, 30.56], [2.78, 4.7, 30.56], [3.97, 4.28, 30.17]], "relaxed_positions_A": [[4.01, 7.87, 7.25], [7.91, 3.66, 7.25], [3.62, 4.26, 6.96], [0.33, 0.03, 6.96], [5.49, 1.66, 9.57], [6.42, 5.88, 9.57], [3.96, 4.21, 9.89], [0.01, 8.42, 9.88], [2.47, 6.78, 10.36], [1.5, 2.57, 10.36], [3.79, 0.58, 12.92], [0.18, 4.8, 12.92], [4.48, 4.18, 12.92], [7.43, 8.4, 12.92], [1.51, 2.56, 15.45], [2.46, 6.78, 15.45], [0.0, 0.0, 15.86], [3.97, 4.21, 15.86], [6.43, 5.87, 16.27], [5.48, 1.65, 16.27], [4.15, 7.85, 18.8], [7.76, 3.63, 18.8], [3.46, 4.25, 18.8], [0.51, 0.03, 18.8], [5.48, 1.65, 21.33], [6.43, 5.87, 21.33], [3.97, 4.21, 21.74], [0.0, 0.0, 21.74], [2.46, 6.78, 22.14], [1.51, 2.56, 22.14], [3.79, 0.62, 24.56], [0.27, 4.94, 24.49], [4.59, 4.29, 24.74], [7.5, 8.46, 24.65], [1.61, 2.75, 26.97], [2.55, 6.9, 27.14], [0.1, 0.14, 28.32], [3.83, 4.41, 27.48], [6.92, 5.78, 27.77], [5.39, 1.45, 27.8], [1.57, 5.04, 43.45], [0.37, 1.21, 43.09], [1.19, 3.81, 43.09], [1.58, 0.83, 42.18], [2.37, 3.36, 42.19], [1.96, 2.1, 41.28], [7.55, 2.93, 41.28], [1.58, 5.04, 40.38], [0.78, 2.51, 40.37], [0.38, 1.25, 39.5], [1.18, 3.78, 39.5], [1.58, 0.83, 38.6], [2.37, 3.36, 38.6], [1.97, 2.09, 37.7], [7.53, 2.93, 37.7], [1.58, 5.04, 36.8], [0.78, 2.51, 36.8], [0.38, 1.25, 35.9], [1.18, 3.78, 35.9], [7.93, 4.2, 35.0], [2.37, 3.36, 35.0], [1.97, 2.09, 34.11], [7.53, 2.93, 34.11], [1.57, 5.04, 33.21], [0.78, 2.51, 33.2], [0.37, 1.22, 32.29], [1.18, 3.79, 32.32], [7.92, 4.24, 31.39], [2.37, 3.36, 31.43], [1.97, 2.11, 30.51], [7.53, 2.94, 30.5], [0.8, 2.59, 30.11], [3.16, 1.67, 43.45], [1.96, 6.27, 43.09], [2.78, 0.44, 43.09], [3.16, 5.89, 42.18], [3.96, -0.01, 42.19], [3.54, 7.16, 41.28], [1.2, 7.99, 41.28], [3.16, 1.67, 40.38], [2.37, 7.57, 40.37], [1.97, 6.31, 39.5], [2.77, 0.41, 39.5], [3.16, 5.88, 38.6], [3.96, -0.02, 38.6], [3.56, 7.15, 37.7], [1.18, 7.99, 37.7], [3.16, 1.67, 36.8], [2.37, 7.57, 36.8], [1.97, 6.31, 35.9], [2.77, 0.41, 35.9], [1.58, 0.83, 35.0], [3.96, -0.02, 35.0], [3.56, 7.15, 34.11], [1.18, 7.99, 34.11], [3.16, 1.67, 33.21], [2.36, 7.58, 33.21], [1.96, 6.3, 32.31], [2.76, 0.42, 32.32], [1.59, 0.85, 31.39], [3.98, 0.01, 31.43], [3.58, 7.14, 30.56], [1.22, 8.0, 30.44], [2.44, 7.55, 30.07], [6.34, 3.36, 43.45], [5.13, 7.95, 43.09], [5.96, 2.13, 43.09], [6.34, 7.57, 42.18], [7.13, 1.67, 42.19], [6.72, 0.41, 41.28], [4.37, 1.24, 41.28], [6.34, 3.36, 40.38], [5.55, 0.83, 40.37], [5.15, 7.99, 39.5], [5.94, 2.09, 39.5], [6.34, 7.57, 38.6], [7.13, 1.67, 38.6], [6.74, 0.41, 37.7], [4.35, 1.25, 37.7], [6.34, 3.36, 36.8], [5.54, 0.83, 36.8], [5.15, 7.99, 35.9], [5.94, 2.09, 35.9], [4.75, 2.51, 35.0], [7.13, 1.67, 35.0], [6.74, 0.41, 34.11], [4.35, 1.25, 34.11], [6.34, 3.35, 33.21], [5.55, 0.82, 33.2], [5.16, 7.98, 32.32], [5.95, 2.09, 32.31], [4.74, 2.47, 31.41], [7.11, 1.67, 31.37], [6.68, 0.41, 30.4], [4.36, 1.23, 30.58], [5.47, 0.91, 29.86], [7.93, -0.02, 43.45], [6.72, 4.58, 43.09], [7.54, 7.19, 43.09], [7.93, 4.2, 42.18], [0.78, 6.73, 42.19], [0.37, 5.47, 41.28], [5.96, 6.3, 41.28], [7.93, -0.02, 40.38], [7.13, 5.89, 40.37], [6.74, 4.62, 39.5], [7.53, 7.15, 39.5], [7.93, 4.2, 38.6], [0.78, 6.73, 38.6], [0.38, 5.46, 37.7], [5.94, 6.31, 37.7], [7.93, -0.02, 36.8], [7.13, 5.88, 36.8], [6.74, 4.62, 35.9], [7.53, 7.15, 35.9], [6.34, 7.57, 35.0], [0.78, 6.73, 35.0], [0.38, 5.46, 34.11], [5.94, 6.31, 34.11], [7.92, -0.02, 33.19], [7.13, 5.88, 33.2], [6.73, 4.6, 32.33], [7.54, 7.17, 32.29], [6.32, 7.55, 31.36], [0.76, 6.67, 31.4], [0.35, 5.47, 30.52], [5.95, 6.28, 30.54], [7.09, 5.82, 29.91], [4.75, 6.73, 43.45], [3.55, 2.9, 43.09], [4.37, 5.5, 43.09], [4.75, 2.51, 42.18], [5.55, 5.04, 42.19], [5.13, 3.78, 41.28], [2.78, 4.61, 41.28], [4.75, 6.73, 40.38], [3.96, 4.2, 40.37], [3.56, 2.93, 39.5], [4.35, 5.46, 39.5], [4.75, 2.51, 38.6], [5.54, 5.04, 38.6], [5.15, 3.78, 37.7], [2.77, 4.62, 37.7], [4.75, 6.73, 36.8], [3.96, 4.2, 36.8], [3.56, 2.93, 35.9], [4.35, 5.46, 35.9], [3.16, 5.88, 35.0], [5.54, 5.04, 35.0], [5.15, 3.78, 34.11], [2.77, 4.62, 34.11], [4.76, 6.73, 33.21], [3.96, 4.2, 33.21], [3.55, 2.92, 32.33], [4.36, 5.47, 32.33], [3.17, 5.89, 31.42], [5.56, 5.07, 31.43], [5.16, 3.76, 30.54], [2.78, 4.63, 30.53], [3.98, 4.2, 30.16]], "largest_force_eV_per_A": 0.134}, "notes_on_the_results": {"warnings": ["Alone, the slab of CsPbBr₃ carries a field, by which its bare levels were moved 0.14 eV.", "The slab of BN carries a field, by which its levels are put 0.58 eV higher at the interface than in its middle. The values are less sure for that.", "BN's bare levels, and so the dipole, are those of its partly filled plane, and may be far from a real surface's. So may the line-up, where the crystals hardly bond.", "The calculated cell of CsPbBr₃ differs in shape from its measured one by over 5%, so the fit and the strains may not be the real crystal's.", "The comparison with measurements had no search of the whole zone, and took every spin–orbit shift from r²SCAN, so it doesn't test how the edges of CsPbBr₃ are found here."], "why_null": "Values of other_endings that aren't known to be sound are left out."}, "run_times": ["structure search with the learned potential PET-MAD and D3 (200 atoms): 851 s on 16 vCPUs (Intel Xeon).", "r²SCAN+rVV10 potentials and edges of a bulk crystal in our DFT code, 2 runs (2 to 20 atoms): 5 to 8 s each on 16 vCPUs (AMD EPYC).", "HSE06 band edges of a bulk crystal in our DFT code (20 atoms): 24 s on 60 vCPUs (AMD EPYC).", "HSE06 band edges of a bulk crystal in our DFT code (2 atoms): 6 s on 16 vCPUs (AMD EPYC).", "r²SCAN+rVV10 relaxation of a slab in our DFT code, 8 runs (40 to 200 atoms): 32 to 538 s each on 16 vCPUs (AMD EPYC, Intel Xeon).", "r²SCAN+rVV10 single point of a slab in our DFT code, 7 runs (40 to 200 atoms): 29 to 194 s each on 16 vCPUs (AMD EPYC, Intel Xeon).", "HSE06 band edges of CsPbBr₃, at listed points and over the zone, in our DFT code (20 atoms): 19 s on 16 vCPUs (AMD EPYC).", "HSE06 band edges of CsPbBr₃ over the zone, without and with spin–orbit coupling, each started from r²SCAN, in our DFT code (20 atoms): 194 s on 16 vCPUs (Intel Xeon).", "HSE06 band edges of BN, at listed points and over the zone, in our DFT code (2 atoms): 7 s on 16 vCPUs (AMD EPYC)."]}